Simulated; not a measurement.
{"formula": "Nb2N3", "space_group": "Pnma", "property": "plasma frequency and Fermi velocity", "method": {"name": "r²SCAN", "program": "The DFT code and BoltzTraP2 26.3.1", "known_error": "In our tests on 28 metals, its plasma frequencies missed the measured ones by 13% in the median and were mostly too high, most of all in the magnets Fe and FeSn, at 1.7 and 2.6 times the measured."}, "notes": ["BoltzTraP2 interpolated the bands from 191 irreducible k-points. The sums over the Fermi surface are at 300 K, without spin–orbit coupling. The plasma frequency is Drude's, unscreened. All electrons are taken to have one mean free path λ, which isn't calculated. Correlations that make electrons heavier are left out."], "structure": {"cell": {"a": 8.23, "b": 2.989, "c": 8.126}, "sites": [["Nb", "4c", 0.0215, 0.25, 0.1867], ["Nb", "4c", 0.1938, 0.25, 0.5045], ["N", "4c", 0.1213, 0.25, 0.9526], ["N", "4c", 0.2788, 0.25, 0.2013], ["N", "4c", 0.4537, 0.25, 0.8735]], "relaxed_in": "r²SCAN", "starting_structure": "a calculated one from the Open Quantum Materials Database"}, "values": {"plasma_frequency_eV": 2.62, "rms_fermi_velocity_1e5_m_per_s": 3.35, "resistivity_times_mean_free_path_1e-16_ohm_m2": 25.2, "lowest_plasma_frequency_eV": 1.68, "highest_plasma_frequency_eV": 3.54, "resistivity_times_mean_free_path_along_best_axis_1e-16_ohm_m2": 13.8, "resistivity_times_mean_free_path_along_worst_axis_1e-16_ohm_m2": 61.9}, "ground_state": {"method": "r²SCAN", "program": "dft", "energy_above_hull_meV_per_atom": 13, "magnetic_order": "none"}, "notes_on_the_results": {"notes": ["The plasma frequency is 3.54 eV along b, 2.30 along a and 1.68 along c, with a root mean square of 2.62. On their own k-mesh, these sums have 0.24 states per eV and atom at the Fermi level.", "The resistivity times λ is 13.8 × 10⁻¹⁶ Ω m² along b, 33.1 along a and 61.9 along c, with a harmonic mean of 25.2."]}, "run_times": {"this_property": ["r²SCAN single point with band energies, 3 runs (20 atoms, 224 k-points): from 11 s (bands at 78 k-points) to 20 s (bands at 320 k-points) on 16 vCPUs (AMD EPYC), summing to 49 s.", "BoltzTraP2, band interpolation and Boltzmann transport, 2 runs (20 atoms, 4 bands): 4 s (78 irreducible k-points) and 4 s (191 irreducible k-points) on 4 vCPUs (AMD EPYC).", "Together these used 14 vCPU-minutes."]}}